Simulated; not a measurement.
{"title": "Selective deposition: MoOF₄ [tetrafluorooxomolybdenum] on a layer of the inhibitor SiMe₃(NMe₂) [(dimethylamino)trimethylsilane] on amorphous Al₂O₃ with 7.2 OH per nm²", "layer": {"each_molecule_binds_by": "SiMe₃(NMe₂) + H* → SiC₃H₉* + C₂H₇N", "molecules_in_the_full_cell": 3, "molecules_per_nm2": 2.7, "note": "The layer is taken as given here, whether or not it would form and last at a process's temperature."}, "notation": "A star marks what is bound to the surface, and an inhibitor's group is written as its formula in square brackets.", "series": [{"series": "Selective deposition: MoOF₄ [tetrafluorooxomolybdenum] on a layer of SiMe₃(NMe₂) [(dimethylamino)trimethylsilane] on each surface", "what_changes": "the surface"}, {"series": "Selective deposition: each precursor on a layer of SiMe₃(NMe₂) [(dimethylamino)trimethylsilane] on amorphous Al₂O₃ with 7.2 OH per nm²", "what_changes": "the precursor"}, {"series": "Selective deposition: MoOF₄ [tetrafluorooxomolybdenum] on a layer of each inhibitor on amorphous Al₂O₃ with 7.2 OH per nm²", "what_changes": "the inhibitor"}], "method": {"slab": "The slab was cut from a glass that the learned potential PET-MAD-S 1.6 quenched from the melt, and that r²SCAN+rVV10 relaxed to zero stress. Its lower part is held, and carries three split water molecules. That potential placed the water, and annealed the slab, and r²SCAN+rVV10 then chose among several forms. Learned potentials proposed the layer's packing. For this record DFT relaxed all but the 52 held atoms of the slab's 147 (Al₃₆Si₃C₉H₃₈O₆₁), in a periodic cell of 10.36 by 10.70 Å at 90° (1.11 nm²) that is 30 Å high. Those atoms and that height are the full layer's.", "dft": "Plane-wave PAW DFT, with a cutoff of 570 eV (around which the plane waves fade out), the Γ point alone, Gaussian smearing of 0.01 eV and a dipole correction. Each gas is one molecule in a box, at the same cutoff. Structures were converged on r²SCAN+rVV10's own forces, to 0.05 eV/Å, or at worst 0.1, unless a doubt says otherwise, by our optimiser, in which a learned potential only chooses the next point. Each energy is then a single point with a search for lower electronic states, magnetic ones included. The values in HSE06-D3(BJ), optB88-vdW and rev-vdW-DF2 are such single points on r²SCAN+rVV10's structures, and not those methods' own minima or saddles.", "search": "The structures were proposed by the potential PET-MAD (PET-MAD-S 1.6, learned from r²SCAN without spin), with D3(BJ) added. For binding, the whole precursor was dropped on the layer from up to 32 starts, and the lowest were briefly annealed with the layer. A reaction's own start counts as bound too, unless the potential's way in to it has a hump that would hinder it. A lower start behind such a hump is noted, or listed as a reaction if it binds by over 1.8 eV. Each search's energies count from the lowest, in DFT, of a few forms of the layer alone, among them any lower one that it had itself made. These reactions were searched, unless a note says otherwise: the sort that is fastest on the clean face and up to two others, at the roomiest places that the layer leaves, and the likeliest of a few sorts of attack on the inhibitor. For each, the precursor was lowered into the layer from up to 32 starts, held with its bonds half made, and annealed. The lowest structures were climbed to saddles, or scanned along those bonds. Where the top was low, the precursor was also drawn back out by stages, to look for a higher point on its way in. DFT then converged the best path's top and its products, but didn't follow the path between them. A saddle has a negative curvature in DFT along the reacting bonds, and may have soft unstable motions besides. Where none was reached, the top is a structure that springs held, without the springs' energy, which can lie above or below the true saddle. Where the way in has a top too, the values are for the one whose free energy at 500 K is estimated to be higher, and each rate takes whichever is higher by its own method and temperature. A second learned potential also annealed some of the best structures, and its structure is used where DFT found that clearly lower. A lower pose or path, or another reaction altogether, may exist.", "states": "All of these are r²SCAN+rVV10's, unless a key names another method. An atom's number is its place in the cell, and a bonded neighbour is any atom within about 1.3 times the sum of the covalent radii, which at a saddle can be a mere contact. Energies count from the surface before the step, with any arriving gas far away. A slab's gap and edges are those of the whole thin slab at its k-points, surface states and underside included, so they aren't the material's own. The dipole is the whole cell's, and is positive where its positive end is on top. The room above a site is the mean distance to the inhibitors' nearest heavy atom from points 1.5, 3 and 4.5 Å above it, each counted up to 6 Å. Positions are those of the precursor and the atoms that hold it, with the vacuum along +z.", "rates": "Rates are by transition-state theory, from each named method's energies on r²SCAN+rVV10's structures, with a value for each temperature. The spread is the range of the methods' logarithms. rev-vdW-DF2 and optB88-vdW are close kin, so their agreement shows little. Gases are ideal, with their translation, rigid rotation, symmetry number and spin. Calculated vibrations are r²SCAN+rVV10's harmonic ones, of the whole molecule and of the surface's light atoms that it engages. A small imaginary one counts as real, and any under 50 cm⁻¹ is raised to that. Vibrations from the clean face are r²SCAN+rVV10's harmonic ones for the same sort of state without the inhibitor, so they leave out any entropy that crowding takes. Estimated vibrations come from a rule of ours, which turns a gas's rigid motions into soft vibrations and is fitted to calculated ones, so their prefactors are only typical ones. On 919 calculated states, most of them outside that fit, it misses the free energy's thermal part by 12% on average (about 13-fold in a rate at 280 °C), and by far more with bulky ligands, so it's shifted to match a like calculated state where there is one. Every site is taken to cover 0.2 nm², to match the calculated one, to ignore its neighbours and to trap each molecule that strikes it while it's empty. Desorption follows from that by detailed balance. “At once” marks a constant over kT/h, about 10¹³ s⁻¹, where this theory fails and no spread is given. A reaction's rate is how fast an unreacted site is converted for good, if that were its only reaction. A product can fall back until its by-product leaves, or until a further step uses it up, which is assumed to take a second. Only the time that a site spends unreacted is counted, so a rate can exceed that step's. The rate includes the wait for a molecule, so it can't exceed the collisions, and methods that all reach that limit may still differ on the barrier. Tunnelling, other conformers and a weakly bound molecule's free gliding are left out, so the spread isn't the whole error. These are single steps on an ideal face, and not rates of growth."}, "known_errors": ["This method's transition states missed our check against measurements: r²SCAN+rVV10 put 18 of 19, mostly of small molecules on silicon and metals, lower against the gas than experiments do, and was off by 0.38 eV on average (76% of their mean size, or 3.7 decades in a rate at 250 °C), and rev-vdW-DF2 by 0.30 eV (59%). A second check judged r²SCAN+rVV10's mean errors by pass marks that we fixed beforehand. Its measurements are mostly of small molecules, and its desorptions mostly of weakly bound ones, near 200 K. The 55 free-energy barriers to desorption from metals were 22% off, mostly too high, which passes, but is no better than guessing one value for all (rev-vdW-DF2 was 30% off, mostly too low, and misses). Without Au and Ag r²SCAN+rVV10's error is 32%, which would miss. The 31 on bare oxides and graphite were 18% off, which passes (rev-vdW-DF2 was 29% off, and misses). The 20 prefactors of desorption were 1.5 decades off, mostly too high, which only just passes, but is no better than guessing one value for all. The 16 free-energy barriers to a first reaction on metals were 26% off, mostly too low, which misses (rev-vdW-DF2 was 26% off, mostly too low, and misses). The 14 free-energy barriers to a layer's decomposition on metals were 51% off, mostly too high, which misses, and is no better than guessing one value for all (rev-vdW-DF2 was 50% off, and misses). The worst was four times too high, in a perfect layer that left its fragments no free site, and 3 more layers gave no value. The 10 chances that a precursor reacts at a collision were 4.2 decades off, too high in 8, which misses, and is no better than guessing one value for all (rev-vdW-DF2 was 4.0 decades off, too high in 8, and misses). About half of those references are our estimates from the dose that saturates a face, whereas the calculation is for its best site. The 12 chances that H₂ or CH₄ reacts at a collision with a metal were 1.6 decades off, too high in 12, which passes (rev-vdW-DF2 was 1.0 decades off, too high in 10, and passes). The 43 full layers' densities were 27% off, which misses. On metals the outcome was right for 42 of 43 molecules that react on heating, and 18 of 27 that leave whole, which misses. Another 5 of its slowest cases hadn't ended. No rate was checked for a precursor of Mo, Ru or Hf, on a native oxide, or for any precursor on a layer.", "The layer is one packing in a small periodic cell, on an ideal slab, and a missing molecule repeats in every cell. A real layer has a range of gaps, and boundaries and dirt, and can spread aside to make room. A co-reactant can also change it, as by hydrolysing a silane's remaining ligands. So these numbers don't say whether a real film grows. No barrier in a layer has been checked against a measurement.", "Forty cases on layers were searched again, from another seed and with twice the effort. In r²SCAN+rVV10, 76 bound states moved by 0.06 eV on average (5% of the binding), and three were lower by 0.2 to 0.9 eV. 126 reactions' tops moved by 0.15 eV (13% of their mean distance from the gas's level): 12 were lower by 0.2 to 1.3 eV, and 14 higher by 0.2 to 1.0. So the fastest rate at 250 °C moved over a hundredfold on 17 of 75 faces. Both searches share their potentials and their rules for sites, and can miss the same path.", "Outside the rates, energies are electronic ones, extrapolated to no smearing, with no zero-point, thermal or entropy terms and no spin–orbit coupling. They hold for this slab and coverage, and the slab's size wasn't varied for this case.", "These are calculated steps on ideal slabs, and no forecast of whether or where a film grows, even where the methods agree. A rule that we built on such steps called 22 of 50 published cases of selective deposition rightly (44%), where always saying “no selectivity” gets 25.", "The Al₂O₃ slab isn't in its lowest form. The values here count from the slab as it was prepared, unless they say otherwise."], "doubts": ["This is one patch of 1.1 nm² of one glass, whose sites differ from each other and from other patches'."], "on_the_full_layer": {"doubts": ["Some of these results are doubtful; see the notes after them."], "the_layer_alone": {"room_above_the_roomiest_site_Å": 3.3, "gap_eV": {"r²SCAN+rVV10": 4.08, "HSE06-D3(BJ)": 4.98}, "band_edges_from_the_vacuum_eV": {"r²SCAN+rVV10": {"highest_filled": -6.45, "lowest_empty": -2.37}, "HSE06-D3(BJ)": {"highest_filled": -7.12, "lowest_empty": -2.15}}, "dipole_e_Å": -0.4}, "binding": {"value": {"quantity": "adsorption energy of the whole precursor, which is negative where it binds", "eV": {"r²SCAN+rVV10": -0.81, "HSE06-D3(BJ)": -0.72, "optB88-vdW": -0.73, "rev-vdW-DF2": -0.44}, "agreement": "The slab's 4 methods with dispersion agree on the sign, and span 0.37 eV, or 46% of r²SCAN+rVV10's value."}, "held_by": "bonding of its F to the face's Al and hydrogen bonding of its F to the face's H", "shortest_distances_Å": {"its F to the face's H": 1.77, "its F to the face's Al": 1.98}, "height_of_its_Mo_above_the_undisturbed_layer's_highest_heavy_atom_Å": -2.3, "bader_charge_of_the_bound_molecule_e": -0.14}, "reactions": [{"sort": "exchange of its F with the face's O–H", "equation": "O–H* + MoOF₄ → O–MoOF₃* + HF", "outcome": "DFT converged a saddle, which in the learned potential leads from the whole precursor to the products. On the way in between the inhibitors, the potential found no hump that lay above both its own top of the reaction and a level 1.1 eV under the gas.", "values": [{"quantity": "energy of the saddle, from the layer and the gas apart", "eV": {"r²SCAN+rVV10": 0.29, "HSE06-D3(BJ)": 0.38, "optB88-vdW": 0.17, "rev-vdW-DF2": 0.46}, "agreement": "The slab's 4 methods with dispersion agree on the sign, and span 0.29 eV, or 100% of r²SCAN+rVV10's value."}, {"quantity": "barrier, from the bound precursor to the saddle", "eV": {"r²SCAN+rVV10": 1.1, "HSE06-D3(BJ)": 1.1, "optB88-vdW": 0.9, "rev-vdW-DF2": 0.9}, "agreement": "The slab's 4 methods with dispersion span 0.20 eV, or 18% of r²SCAN+rVV10's value."}, {"quantity": "that top less the same reaction's on the clean face, each from its own reactants apart, in its own cell and at its own best site, which needn't be the same one", "eV": {"r²SCAN+rVV10": 1.62, "HSE06-D3(BJ)": 1.7, "optB88-vdW": 1.38, "rev-vdW-DF2": 1.49}, "agreement": "The slab's 4 methods with dispersion agree on the sign, and span 0.32 eV, or 20% of r²SCAN+rVV10's value."}, {"quantity": "reaction energy with all the products on the surface, from the layer and the gas apart", "eV": {"r²SCAN+rVV10": -0.19, "HSE06-D3(BJ)": -0.26, "optB88-vdW": -0.36, "rev-vdW-DF2": -0.05}, "agreement": "The slab's 4 methods with dispersion agree on the sign, and span 0.31 eV, or 163% of r²SCAN+rVV10's value."}, {"quantity": "reaction energy with its last product in the gas, from the layer and the gas apart", "eV": {"r²SCAN+rVV10": 0.18, "HSE06-D3(BJ)": -0.03, "optB88-vdW": 0.01, "rev-vdW-DF2": 0.25}, "agreement": "The slab's 4 methods with dispersion lie on both sides of zero, and span 0.28 eV, or 156% of r²SCAN+rVV10's value."}], "notes": ["HSE06-D3(BJ)'s values are less sure, since the program warned of the reaction's top (dispersion reference change)."], "states": [{"state": "the reaction's top", "energy_eV": 0.29, "lengths_Å": {"H101–F151": 1.19, "Mo148–O100": 1.93, "O100–H101": 1.18, "Mo148–F151": 2.29}, "height_of_its_Mo_above_the_undisturbed_layer's_highest_heavy_atom_Å": -1.7, "other_changes_among_the_surface's_own_bonds": "Al63–O77 and Al75–O100 parted", "bonded_neighbours_Å": {"O100": "H101 1.18, Al84 1.84, Mo148 1.93", "H101": "O100 1.18, F151 1.19, Mo148 2.17", "Mo148": "O149 1.66, O100 1.93, F152 1.84, F153 1.86, F150 1.90, F151 2.29, H101 2.17", "F151": "H101 1.19, Mo148 2.29"}, "bader_charges_e": {"O100": -1.29, "H101": 0.67, "Mo148": 2.98, "F151": -0.76}, "gap_eV": {"r²SCAN+rVV10": 1.41, "HSE06-D3(BJ)": 2.36}, "dipole_e_Å": -0.77}, {"state": "the products on the surface", "energy_eV": -0.19, "lengths_Å": {"H101–F151": 0.96, "Mo148–O100": 1.77, "O100–H101": 3.18, "Mo148–F151": 3.98}, "height_of_its_Mo_above_the_undisturbed_layer's_highest_heavy_atom_Å": -1.7, "other_changes_among_the_surface's_own_bonds": "Al63–O77 and Al75–O100 parted", "bonded_neighbours_Å": {"O100": "Mo148 1.77, Al84 1.85", "H101": "F151 0.96", "Mo148": "O149 1.67, O100 1.77, F152 1.84, F153 1.87, F150 2.00", "F151": "H101 0.96"}, "bader_charges_e": {"O100": -1.14, "H101": 0.75, "Mo148": 2.91, "F151": -0.78}, "gap_eV": {"r²SCAN+rVV10": 1.82, "HSE06-D3(BJ)": 2.82}, "dipole_e_Å": -0.68}, {"state": "the surface without what leaves", "energy_eV": 0.18, "lengths_Å": {"Mo148–O100": 1.77}, "height_of_its_Mo_above_the_undisturbed_layer's_highest_heavy_atom_Å": -2.0, "other_changes_among_the_surface's_own_bonds": "Al63–O77 and Al75–O100 parted", "bonded_neighbours_Å": {"O100": "Mo148 1.77, Al84 1.83", "Mo148": "O149 1.67, O100 1.77, F152 1.85, F153 1.87, F150 1.96"}, "bader_charges_e": {"O100": -1.16, "Mo148": 2.92}, "gap_eV": {"r²SCAN+rVV10": 2.09, "HSE06-D3(BJ)": 3.11}, "dipole_e_Å": -0.75}], "positions_Å": {"the reaction's top": "Al84 7.28 -0.04 16.17; O100 5.87 0.67 17.11; H101 4.75 0.32 17.26; Mo148 5.35 2.21 18.15; O149 6.75 3.09 18.03; F150 4.41 3.03 16.73; F151 3.69 0.71 17.66; F152 5.62 1.29 19.73; F153 4.17 3.22 19.18"}}, {"sort": "scission of its Mo–F bond", "equation": "MoOF₄ → MoOF₃* + F*"}, {"sort": "an attack across the Si–O bond that anchors the inhibitor", "equation": "O–[C₃H₉Si]* + MoOF₄ → O–MoOF₃* + [C₃H₉Si]F", "outcome": "DFT converged a saddle. On the way in between the inhibitors, the potential found no hump that lay above both its own top of the reaction and a level 1.1 eV under the gas.", "doubts": ["Some of these results are doubtful; see the notes after them."], "values": [{"quantity": "energy of the saddle, from the layer and the gas apart", "eV": {"r²SCAN+rVV10": 0.09, "HSE06-D3(BJ)": 0.35, "optB88-vdW": 0.21, "rev-vdW-DF2": 0.44}, "agreement": "The slab's 4 methods with dispersion agree on the sign, and span 0.35 eV, about a value near zero."}, {"quantity": "barrier, from the bound precursor to the saddle", "eV": {"r²SCAN+rVV10": 0.9, "HSE06-D3(BJ)": 1.07, "optB88-vdW": 0.94, "rev-vdW-DF2": 0.88}, "agreement": "The slab's 4 methods with dispersion span 0.19 eV, or 21% of r²SCAN+rVV10's value."}, {"quantity": "reaction energy with all the products on the surface, from the layer and the gas apart", "eV": {"r²SCAN+rVV10": -1.38, "HSE06-D3(BJ)": -1.4, "optB88-vdW": -1.33, "rev-vdW-DF2": -1.11}, "agreement": "The slab's 4 methods with dispersion agree on the sign, and span 0.29 eV, or 21% of r²SCAN+rVV10's value."}, {"quantity": "reaction energy with its last product in the gas, from the layer and the gas apart", "eV": {"r²SCAN+rVV10": -0.98, "HSE06-D3(BJ)": -0.99, "optB88-vdW": -0.86, "rev-vdW-DF2": -0.85}, "agreement": "The slab's 4 methods with dispersion agree on the sign, and span 0.14 eV, or 14% of r²SCAN+rVV10's value."}], "notes": ["HSE06-D3(BJ)'s values are less sure, since the program warned of the reaction's top (dispersion reference change)."], "states": [{"state": "the reaction's top", "energy_eV": 0.09, "lengths_Å": {"Si109–F150": 1.88, "Mo148–O105": 2.0, "Si109–O105": 1.96, "Mo148–F150": 2.06}, "height_of_its_Mo_above_the_undisturbed_layer's_highest_heavy_atom_Å": -2.3, "bonded_neighbours_Å": {"O105": "Al75 1.88, Si109 1.96, Mo148 2.00", "Si109": "C114 1.85, C110 1.90, C118 1.90, F150 1.88, O105 1.96", "Mo148": "O149 1.66, O105 2.00, F151 1.86, F153 1.90, F152 1.91, F150 2.06", "F150": "Si109 1.88, Mo148 2.06"}, "bader_charges_e": {"O105": -1.41, "Si109": 3.02, "Mo148": 2.93, "F150": -0.77}, "gap_eV": {"r²SCAN+rVV10": 1.85, "HSE06-D3(BJ)": 2.83}, "dipole_e_Å": -0.35}, {"state": "the products on the surface", "energy_eV": -1.38, "lengths_Å": {"Si109–F150": 1.61, "Mo148–O105": 1.79, "Si109–O105": 3.88, "Mo148–F150": 3.29}, "height_of_its_Mo_above_the_undisturbed_layer's_highest_heavy_atom_Å": -2.3, "bonded_neighbours_Å": {"O105": "Mo148 1.79, Al75 1.81", "Si109": "F150 1.61, C114 1.85, C110 1.86, C118 1.86", "Mo148": "O149 1.66, O105 1.79, F151 1.86, F152 1.90, F153 1.93", "F150": "Si109 1.61"}, "bader_charges_e": {"O105": -1.17, "Si109": 3.06, "Mo148": 2.91, "F150": -0.88}, "gap_eV": {"r²SCAN+rVV10": 2.16, "HSE06-D3(BJ)": 3.19}, "dipole_e_Å": -0.39}, {"state": "the surface without what leaves", "energy_eV": -0.98, "lengths_Å": {"Mo148–O105": 1.8}, "height_of_its_Mo_above_the_undisturbed_layer's_highest_heavy_atom_Å": -2.3, "bonded_neighbours_Å": {"O105": "Mo148 1.80, Al75 1.81", "Mo148": "O149 1.66, O105 1.80, F151 1.86, F152 1.89, F153 1.92"}, "bader_charges_e": {"O105": -1.18, "Mo148": 2.92}, "gap_eV": {"r²SCAN+rVV10": 2.11, "HSE06-D3(BJ)": 3.13}, "dipole_e_Å": -0.52}], "notes_on_the_results": {"doubts": ["Its saddle wasn't followed down to the reactants and the products."]}}], "rates": {"celsius": [250, 400, 550], "gas_pressure_Pa": 10, "log10_collisions_with_a_site_per_second": [4.2, 4.2, 4.1], "the_whole_molecule": {"vibrations": "estimated", "entropy_of_adsorption_J_per_mol_K_at_400_C_and_1_bar": -174, "desorption": {"log10_prefactor_per_second_at_400_C": 17.0, "arrhenius_activation_energy_eV_at_400_C": {"r²SCAN+rVV10": 0.75, "optB88-vdW": 0.67, "HSE06-D3(BJ)": 0.66}, "log10_rate_constant_per_second": {"r²SCAN+rVV10": [9.8, 11.4, 12.4], "rev-vdW-DF2": ["at once", "at once", "at once"], "optB88-vdW": [10.5, 12.0, 12.9], "HSE06-D3(BJ)": [10.6, 12.1, 13.0]}}, "log10_share_of_sites_taken_if_it_did_not_react": {"r²SCAN+rVV10": [-5.5, -7.2, -8.3], "rev-vdW-DF2": [-9.1, -10.0, -10.5], "optB88-vdW": [-6.3, -7.8, -8.8], "HSE06-D3(BJ)": [-6.4, -7.9, -8.8], "spread": [3.6, 2.8, 2.2]}}, "reactions": [{"equation": "O–H* + MoOF₄ → O–MoOF₃* + HF", "vibrations": "calculated and from the clean face and estimated", "over_its_transition_state_from_the_bound_molecule": {"log10_prefactor_per_second_at_400_C": 13.2, "arrhenius_activation_energy_eV_at_400_C": {"r²SCAN+rVV10": 1.11, "rev-vdW-DF2": 0.9, "optB88-vdW": 0.91, "HSE06-D3(BJ)": 1.1}, "log10_rate_constant_per_second": {"r²SCAN+rVV10": [2.6, 5.0, 6.5], "rev-vdW-DF2": [4.6, 6.5, 7.7], "optB88-vdW": [4.5, 6.5, 7.7], "HSE06-D3(BJ)": [2.7, 5.0, 6.5], "spread": [2.0, 1.5, 1.2]}}, "log10_reverse_rate_constant_per_second": {"r²SCAN+rVV10": [8.6, 9.4, 9.9], "rev-vdW-DF2": [8.3, 9.2, 9.7], "optB88-vdW": [8.2, 9.0, 9.6], "HSE06-D3(BJ)": [7.1, 8.2, 8.9], "spread": [1.5, 1.2, 1.0]}, "desorption_of_its_by_product": {"log10_prefactor_per_second_at_400_C": 14.2, "arrhenius_activation_energy_eV_at_400_C": {"r²SCAN+rVV10": 0.24, "rev-vdW-DF2": 0.18, "optB88-vdW": 0.24}, "log10_rate_constant_per_second": {"r²SCAN+rVV10": [11.8, 12.3, 12.6], "rev-vdW-DF2": [12.4, 12.8, 13.0], "optB88-vdW": [11.8, 12.4, 12.7], "HSE06-D3(BJ)": ["at once", "at once", "at once"]}}, "log10_chance_that_a_colliding_molecule_reacts_before_it_leaves": {"r²SCAN+rVV10": [-7.2, -6.4, -5.9], "rev-vdW-DF2": [-8.7, -7.7, -6.9], "optB88-vdW": [-6.0, -5.5, -5.2], "HSE06-D3(BJ)": [-8.0, -7.1, -6.4], "spread": [2.7, 2.2, 1.7]}, "log10_rate_per_site_per_second_if_it_were_the_only_reaction": {"r²SCAN+rVV10": [-2.9, -2.3, -1.8], "rev-vdW-DF2": [-4.5, -3.5, -2.8], "optB88-vdW": [-1.8, -1.4, -1.1], "HSE06-D3(BJ)": [-3.7, -2.9, -2.3], "spread": [2.7, 2.1, 1.7]}}, {"equation": "MoOF₄ → MoOF₃* + F*"}, {"equation": "O–[C₃H₉Si]* + MoOF₄ → O–MoOF₃* + [C₃H₉Si]F, where the inhibitor's group is in square brackets", "vibrations": "calculated and estimated", "over_its_transition_state_from_the_bound_molecule": {"log10_prefactor_per_second_at_400_C": 11.9, "log10_rate_constant_per_second": {"r²SCAN+rVV10": [2.5, 4.6, 5.9], "rev-vdW-DF2": [2.6, 4.7, 6.0], "optB88-vdW": [2.1, 4.3, 5.7], "HSE06-D3(BJ)": [0.8, 3.3, 4.9], "spread": [1.8, 1.4, 1.1]}}, "log10_rate_per_site_per_second_if_it_were_the_only_reaction": {"r²SCAN+rVV10": [-3.0, -2.6, -2.3], "rev-vdW-DF2": [-6.4, -5.3, -4.5], "optB88-vdW": [-4.2, -3.5, -3.1], "HSE06-D3(BJ)": [-5.6, -4.6, -4.0], "spread": [3.4, 2.7, 2.2]}}]}, "notes_on_the_results": {"doubts": ["D3's coefficients for Mo switch near these structures, by a step of about 0.12 eV for each such atom, so HSE06-D3(BJ)'s values are less sure."]}}, "on_the_layer_with_one_molecule_missing": {"doubts": ["Some of these results are doubtful; see the notes after them."], "the_layer_alone": {"room_above_the_roomiest_site_Å": 4.3, "gap_eV": {"r²SCAN+rVV10": 4.16, "HSE06-D3(BJ)": 5.06}, "band_edges_from_the_vacuum_eV": {"r²SCAN+rVV10": {"highest_filled": -6.48, "lowest_empty": -2.32}, "HSE06-D3(BJ)": {"highest_filled": -7.15, "lowest_empty": -2.1}}, "dipole_e_Å": -0.36}, "binding": {"value": {"quantity": "adsorption energy of the whole precursor, which is negative where it binds", "eV": {"r²SCAN+rVV10": -1.48, "HSE06-D3(BJ)": -1.47, "optB88-vdW": -1.47, "rev-vdW-DF2": -1.22}, "agreement": "The slab's 4 methods with dispersion agree on the sign, and span 0.26 eV, or 18% of r²SCAN+rVV10's value."}, "held_by": "bonding of its Mo to the face's O and hydrogen bonding of its F to the face's H", "shortest_distances_Å": {"its F to the face's H": 1.86, "its Mo to the face's O": 2.27}, "height_of_its_Mo_above_the_undisturbed_layer's_highest_heavy_atom_Å": -1.4, "bader_charge_of_the_bound_molecule_e": -0.14}, "reactions": [{"sort": "exchange of its F with the face's O–H", "equation": "O–H* + MoOF₄ → O–MoOF₃* + HF", "outcome": "DFT converged a saddle, which in the learned potential leads from the whole precursor to the products. On the way in between the inhibitors, the potential found no hump that lay above both its own top of the reaction and a level 1.1 eV under the gas.", "values": [{"quantity": "energy of the saddle, from the layer and the gas apart", "eV": {"r²SCAN+rVV10": -0.76, "HSE06-D3(BJ)": -0.71, "optB88-vdW": -0.76, "rev-vdW-DF2": -0.56}, "agreement": "The slab's 4 methods with dispersion agree on the sign, and span 0.20 eV, or 26% of r²SCAN+rVV10's value."}, {"quantity": "barrier, from the bound precursor to the saddle", "eV": {"r²SCAN+rVV10": 0.73, "HSE06-D3(BJ)": 0.76, "optB88-vdW": 0.7, "rev-vdW-DF2": 0.66}, "agreement": "The slab's 4 methods with dispersion span 0.10 eV, or 14% of r²SCAN+rVV10's value."}, {"quantity": "that top less the same reaction's on the clean face, each from its own reactants apart, in its own cell and at its own best site, which needn't be the same one", "eV": {"r²SCAN+rVV10": 0.57, "HSE06-D3(BJ)": 0.61, "optB88-vdW": 0.45, "rev-vdW-DF2": 0.47}, "agreement": "The slab's 4 methods with dispersion agree on the sign, and span 0.16 eV, or 28% of r²SCAN+rVV10's value."}, {"quantity": "reaction energy with all the products on the surface, from the layer and the gas apart", "eV": {"r²SCAN+rVV10": -2.0, "HSE06-D3(BJ)": -2.1, "optB88-vdW": -2.04, "rev-vdW-DF2": -1.81}, "agreement": "The slab's 4 methods with dispersion agree on the sign, and span 0.29 eV, or 15% of r²SCAN+rVV10's value."}, {"quantity": "reaction energy with its last product in the gas, from the layer and the gas apart", "eV": {"r²SCAN+rVV10": -0.91, "HSE06-D3(BJ)": -1.17, "optB88-vdW": -1.02, "rev-vdW-DF2": -0.85}, "agreement": "The slab's 4 methods with dispersion agree on the sign, and span 0.32 eV, or 35% of r²SCAN+rVV10's value."}], "notes": ["HSE06-D3(BJ)'s values are less sure, since the program warned of the reaction's top (dispersion reference change)."], "states": [{"state": "the reaction's top", "energy_eV": -0.76, "lengths_Å": {"H108–F139": 1.22, "Mo136–O107": 1.94, "O107–H108": 1.16, "Mo136–F139": 2.2}, "height_of_its_Mo_above_the_undisturbed_layer's_highest_heavy_atom_Å": -1.6, "bonded_neighbours_Å": {"O107": "H108 1.16, Al73 1.90, Mo136 1.94", "H108": "O107 1.16, F139 1.22, Mo136 2.13", "Mo136": "O137 1.67, O107 1.94, F140 1.84, F141 1.84, F138 1.91, F139 2.20, H108 2.13", "F139": "H108 1.22, Mo136 2.20"}, "bader_charges_e": {"O107": -1.28, "H108": 0.66, "Mo136": 2.99, "F139": -0.74}, "gap_eV": {"r²SCAN+rVV10": 1.37, "HSE06-D3(BJ)": 2.33}, "dipole_e_Å": -0.83}, {"state": "the products on the surface", "energy_eV": -2.0, "lengths_Å": {"H108–F139": 1.05, "Mo136–O107": 1.78, "O107–H108": 4.53, "Mo136–F139": 4.91}, "height_of_its_Mo_above_the_undisturbed_layer's_highest_heavy_atom_Å": -1.8, "bonded_neighbours_Å": {"O107": "Mo136 1.78, Al73 1.86", "H108": "F139 1.05", "Mo136": "O137 1.67, O107 1.78, F140 1.86, F141 1.88, F138 1.91", "F139": "H108 1.05"}, "bader_charges_e": {"O107": -1.16, "H108": 0.7, "Mo136": 2.93, "F139": -0.81}, "gap_eV": {"r²SCAN+rVV10": 2.69, "HSE06-D3(BJ)": 3.69}, "dipole_e_Å": -0.55}, {"state": "the surface without what leaves", "energy_eV": -0.91, "lengths_Å": {"Mo136–O107": 1.78}, "height_of_its_Mo_above_the_undisturbed_layer's_highest_heavy_atom_Å": -1.7, "bonded_neighbours_Å": {"O107": "Mo136 1.78, Al73 1.88", "Mo136": "O137 1.67, O107 1.78, F140 1.85, F141 1.87, F138 1.94"}, "bader_charges_e": {"O107": -1.16, "Mo136": 2.92}, "gap_eV": {"r²SCAN+rVV10": 2.01, "HSE06-D3(BJ)": 3.0}, "dipole_e_Å": -0.79}], "positions_Å": {"the reaction's top": "Al73 2.87 8.34 14.91; O107 3.00 8.45 16.80; H108 2.81 9.42 17.43; Mo136 4.30 8.11 18.21; O137 4.97 6.70 17.61; F138 5.45 9.30 17.28; F139 3.21 10.01 18.41; F140 3.01 7.44 19.35; F141 5.29 8.58 19.69"}}, {"sort": "scission of its Mo–F bond", "equation": "MoOF₄ → MoOF₃* + F*"}, {"sort": "an attack across the Si–O bond that anchors the inhibitor", "equation": "O–[C₃H₉Si]* + MoOF₄ → O–MoOF₃* + [C₃H₉Si]F", "outcome": "DFT converged a saddle. On the way in between the inhibitors, the potential found no hump that lay above both its own top of the reaction and a level 1.1 eV under the gas.", "doubts": ["Some of these results are doubtful; see the notes after them."], "values": [{"quantity": "energy of the saddle, from the layer and the gas apart", "eV": {"r²SCAN+rVV10": -0.49, "HSE06-D3(BJ)": -0.34, "optB88-vdW": -0.51, "rev-vdW-DF2": -0.27}, "agreement": "The slab's 4 methods with dispersion agree on the sign, and span 0.24 eV, or 49% of r²SCAN+rVV10's value."}, {"quantity": "barrier, from the bound precursor to the saddle", "eV": {"r²SCAN+rVV10": 0.99, "HSE06-D3(BJ)": 1.13, "optB88-vdW": 0.95, "rev-vdW-DF2": 0.95}, "agreement": "The slab's 4 methods with dispersion span 0.18 eV, or 18% of r²SCAN+rVV10's value."}, {"quantity": "reaction energy with all the products on the surface, from the layer and the gas apart", "eV": {"r²SCAN+rVV10": -1.77, "HSE06-D3(BJ)": -1.8, "optB88-vdW": -1.74, "rev-vdW-DF2": -1.48}, "agreement": "The slab's 4 methods with dispersion agree on the sign, and span 0.32 eV, or 18% of r²SCAN+rVV10's value."}, {"quantity": "reaction energy with its last product in the gas, from the layer and the gas apart", "eV": {"r²SCAN+rVV10": -0.99, "HSE06-D3(BJ)": -0.99, "optB88-vdW": -0.86, "rev-vdW-DF2": -0.84}, "agreement": "The slab's 4 methods with dispersion agree on the sign, and span 0.15 eV, or 15% of r²SCAN+rVV10's value."}], "states": [{"state": "the reaction's top", "energy_eV": -0.49, "lengths_Å": {"Si110–F138": 1.88, "Mo136–O105": 1.93, "Si110–O105": 2.0, "Mo136–F138": 2.12}, "height_of_its_Mo_above_the_undisturbed_layer's_highest_heavy_atom_Å": -2.2, "bonded_neighbours_Å": {"O105": "Al75 1.87, Mo136 1.93, Si110 2.00", "Si110": "C115 1.86, C111 1.88, C119 1.90, F138 1.88, O105 2.00", "Mo136": "O137 1.67, O105 1.93, F140 1.85, F139 1.86, F141 1.91, F138 2.12", "F138": "Si110 1.88, Mo136 2.12"}, "bader_charges_e": {"O105": -1.37, "Si110": 3.02, "Mo136": 3.0, "F138": -0.82}, "gap_eV": {"r²SCAN+rVV10": 1.82, "HSE06-D3(BJ)": 2.73}, "dipole_e_Å": -0.5}, {"state": "the products on the surface", "energy_eV": -1.77, "lengths_Å": {"Si110–F138": 1.65, "Mo136–O105": 1.79, "Si110–O105": 3.52, "Mo136–F138": 2.47}, "height_of_its_Mo_above_the_undisturbed_layer's_highest_heavy_atom_Å": -2.1, "bonded_neighbours_Å": {"O105": "Mo136 1.79, Al75 1.82", "Si110": "F138 1.65, C119 1.85, C111 1.85, C115 1.85", "Mo136": "O137 1.67, O105 1.79, F139 1.87, F140 1.88, F141 1.94, F138 2.47", "F138": "Si110 1.65, Mo136 2.47"}, "bader_charges_e": {"O105": -1.17, "Si110": 3.05, "Mo136": 2.95, "F138": -0.88}, "gap_eV": {"r²SCAN+rVV10": 2.61, "HSE06-D3(BJ)": 3.74}, "dipole_e_Å": -0.21}, {"state": "the surface without what leaves", "energy_eV": -0.99, "lengths_Å": {"Mo136–O105": 1.77}, "height_of_its_Mo_above_the_undisturbed_layer's_highest_heavy_atom_Å": -2.2, "bonded_neighbours_Å": {"O105": "Mo136 1.77, Al75 1.84", "Mo136": "O137 1.67, O105 1.77, F139 1.85, F140 1.88, F141 1.95"}, "bader_charges_e": {"O105": -1.14, "Mo136": 2.92}, "gap_eV": {"r²SCAN+rVV10": 2.35, "HSE06-D3(BJ)": 3.42}, "dipole_e_Å": -0.38}], "notes_on_the_results": {"doubts": ["Its saddle wasn't followed down to the reactants and the products."]}}], "rates": {"celsius": [250, 400, 550], "gas_pressure_Pa": 10, "log10_collisions_with_a_site_per_second": [4.2, 4.2, 4.1], "the_whole_molecule": {"vibrations": "estimated", "entropy_of_adsorption_J_per_mol_K_at_400_C_and_1_bar": -183, "desorption": {"log10_prefactor_per_second_at_400_C": 17.5, "arrhenius_activation_energy_eV_at_400_C": {"r²SCAN+rVV10": 1.45, "rev-vdW-DF2": 1.18, "optB88-vdW": 1.43, "HSE06-D3(BJ)": 1.43}, "log10_rate_constant_per_second": {"r²SCAN+rVV10": [3.6, 6.7, 8.6], "rev-vdW-DF2": [6.1, 8.7, 10.3], "optB88-vdW": [3.7, 6.8, 8.8], "HSE06-D3(BJ)": [3.7, 6.8, 8.7], "spread": [2.5, 2.0, 1.7]}}, "log10_share_of_sites_taken_if_it_did_not_react": {"r²SCAN+rVV10": [-0.1, -2.5, -4.5], "rev-vdW-DF2": [-1.9, -4.5, -6.1], "optB88-vdW": [-0.1, -2.7, -4.6], "HSE06-D3(BJ)": [-0.1, -2.6, -4.6], "spread": [1.8, 2.0, 1.6]}}, "reactions": [{"equation": "O–H* + MoOF₄ → O–MoOF₃* + HF", "vibrations": "calculated and from the clean face and estimated", "over_its_transition_state_from_the_bound_molecule": {"log10_prefactor_per_second_at_400_C": 13.2, "arrhenius_activation_energy_eV_at_400_C": {"r²SCAN+rVV10": 0.73, "rev-vdW-DF2": 0.66, "optB88-vdW": 0.71, "HSE06-D3(BJ)": 0.76}, "log10_rate_constant_per_second": {"r²SCAN+rVV10": [6.2, 7.8, 8.8], "rev-vdW-DF2": [6.9, 8.3, 9.2], "optB88-vdW": [6.5, 8.0, 8.9], "HSE06-D3(BJ)": [5.9, 7.5, 8.6], "spread": [1.0, 0.8, 0.6]}}, "log10_reverse_rate_constant_per_second": {"r²SCAN+rVV10": [0.9, 3.3, 4.8], "rev-vdW-DF2": [0.9, 3.3, 4.8], "optB88-vdW": [0.6, 3.1, 4.7], "HSE06-D3(BJ)": [-0.5, 2.3, 4.0], "spread": [1.4, 1.0, 0.8]}, "desorption_of_its_by_product": {"log10_prefactor_per_second_at_400_C": 14.2, "arrhenius_activation_energy_eV_at_400_C": {"r²SCAN+rVV10": 0.97, "rev-vdW-DF2": 0.83, "optB88-vdW": 0.89, "HSE06-D3(BJ)": 0.8}, "log10_rate_constant_per_second": {"r²SCAN+rVV10": [4.8, 6.9, 8.2], "rev-vdW-DF2": [6.2, 8.0, 9.1], "optB88-vdW": [5.5, 7.5, 8.7], "HSE06-D3(BJ)": [6.4, 8.1, 9.2], "spread": [1.6, 1.2, 1.0]}}, "log10_chance_that_a_colliding_molecule_reacts_before_it_leaves": {"r²SCAN+rVV10": [0.0, 0.0, -0.2], "rev-vdW-DF2": [-0.1, -0.5, -1.1], "optB88-vdW": [0.0, 0.0, -0.2], "HSE06-D3(BJ)": [0.0, -0.1, -0.4], "spread": [0.1, 0.5, 0.9]}, "log10_rate_per_site_per_second_if_it_were_the_only_reaction": {"r²SCAN+rVV10": [4.2, 4.1, 3.9], "rev-vdW-DF2": [4.2, 3.6, 3.0], "optB88-vdW": [4.2, 4.1, 3.9], "HSE06-D3(BJ)": [4.2, 4.1, 3.7], "spread": [0.0, 0.5, 0.9]}}, {"equation": "MoOF₄ → MoOF₃* + F*"}, {"equation": "O–[C₃H₉Si]* + MoOF₄ → O–MoOF₃* + [C₃H₉Si]F, where the inhibitor's group is in square brackets", "vibrations": "calculated and estimated", "over_its_transition_state_from_the_bound_molecule": {"log10_prefactor_per_second_at_400_C": 12.5, "log10_rate_constant_per_second": {"r²SCAN+rVV10": [2.1, 4.4, 5.8], "rev-vdW-DF2": [2.5, 4.7, 6.1], "optB88-vdW": [2.4, 4.7, 6.1], "HSE06-D3(BJ)": [0.7, 3.3, 5.0], "spread": [1.8, 1.4, 1.1]}}, "log10_rate_per_site_per_second_if_it_were_the_only_reaction": {"r²SCAN+rVV10": [2.0, 1.8, 1.3], "rev-vdW-DF2": [0.6, 0.2, 0.0], "optB88-vdW": [2.3, 2.0, 1.5], "HSE06-D3(BJ)": [0.6, 0.7, 0.4], "spread": [1.7, 1.8, 1.5]}}]}, "notes_on_the_results": {"doubts": ["D3's coefficients for Mo switch near these structures, by a step of about 0.09 eV for each such atom, so HSE06-D3(BJ)'s values are less sure."]}}, "run_times": ["annealing of the layer with the learned potential PET-MAD and D3(BJ), 2 runs (135 to 147 atoms): 353 to 649 s each on 16 vCPUs (AMD EPYC, Intel Xeon).", "search for the precursor's poses on the layer with the learned potential PET-MAD and D3(BJ), 2 runs (141 to 153 atoms): 878 to 1,379 s each on 16 vCPUs (AMD EPYC).", "search for the precursor's reaction in the layer with the learned potential PET-MAD and D3(BJ), 6 runs (141 to 153 atoms): 3,286 to 5,896 s each on 16 vCPUs (AMD EPYC, Intel Xeon).", "r²SCAN+rVV10 relaxation of a molecule in the DFT code, with the learned potential PET-MAD choosing the steps, 4 runs (2 to 14 atoms): 30 to 194 s each on 8 vCPUs (AMD EPYC, Intel Xeon).", "r²SCAN+rVV10 single point of a molecule in the DFT code, with a search for lower electronic states, 4 runs (2 to 14 atoms): 26 to 143 s each on 8 vCPUs (AMD EPYC, Intel Xeon).", "r²SCAN+rVV10 relaxation, with the learned potential PET-MAD choosing the steps, 24 runs (127 to 153 atoms): 20 to 556 s each on 16 vCPUs (AMD EPYC, Intel Xeon).", "anneals by molecular dynamics, and relaxations with a learned potential, and not DFT, 10 runs (141 to 153 atoms): 125 to 197 s each on one shared H100.", "r²SCAN+rVV10 single point, with a search for lower electronic states, 20 runs (127 to 153 atoms): 61 to 286 s each on 16 vCPUs (AMD EPYC, Intel Xeon).", "r²SCAN+rVV10 search for a saddle in the DFT code, with the learned potential PET-MAD choosing the steps, 6 runs (141 to 153 atoms): 96 to 1,170 s each on 16 vCPUs (AMD EPYC, Intel Xeon).", "rev-vdW-DF2 single point, with a search for lower electronic states, 2 runs (135 to 147 atoms): 34 to 60 s each on 16 vCPUs (AMD EPYC).", "optB88-vdW single point, with a search for lower electronic states, 2 runs (135 to 147 atoms): 40 to 62 s each on 16 vCPUs (AMD EPYC, Intel Xeon).", "HSE06-D3(BJ) single point, with a search for lower electronic states (147 atoms): 533 s on 16 vCPUs (Intel Xeon).", "rev-vdW-DF2 single point of a molecule in the DFT code, with a search for lower electronic states, 4 runs (2 to 14 atoms): 18 to 164 s each on 8 vCPUs (AMD EPYC, Intel Xeon).", "optB88-vdW single point of a molecule in the DFT code, with a search for lower electronic states, 4 runs (2 to 14 atoms): 21 to 68 s each on 8 vCPUs (AMD EPYC, Intel Xeon).", "HSE06-D3(BJ) single point of a molecule in the DFT code, with a search for lower electronic states, 4 runs (2 to 14 atoms): 21 to 107 s each on 8 vCPUs (AMD EPYC, Intel Xeon).", "rev-vdW-DF2 single points on 9 structures in the DFT code, with a search for lower electronic states, 2 runs (141 to 153 atoms): 460 to 1,023 s each on 16 vCPUs (AMD EPYC, Intel Xeon).", "optB88-vdW single points on 9 structures in the DFT code, with a search for lower electronic states, 2 runs (141 to 153 atoms): 525 to 611 s each on 16 vCPUs (Intel Xeon).", "HSE06-D3(BJ) single points on 9 structures in the DFT code, with a search for lower electronic states, 2 runs (141 to 153 atoms): 1,797 to 1,902 s each on 16 vCPUs (AMD EPYC).", "r²SCAN+rVV10 force constants by finite differences in the DFT code, 9 runs (135 to 153 atoms): 159 to 1,218 s each on 16 vCPUs (AMD EPYC, Intel Xeon).", "r²SCAN+rVV10 force constants by finite differences in the DFT code (6 atoms): 301 s on 8 vCPUs (Intel Xeon).", "HSE06-D3(BJ) single point, with a search for lower electronic states (135 atoms): 13 s on one H200."]}